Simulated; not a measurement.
{"formula": "Mg7(HPO4)4(PO4)2", "space_group": "P-1", "property": "elastic stiffness", "method": {"name": "r²SCAN, from the stresses under strains of about 1% with the atoms relaxed, at 0 K", "program": "dft", "known_error": "In our tests of r²SCAN on semiconductors and insulators without moments, the bulk modulus was typically 6% from the measured one (167 crystals), and the shear modulus 4%, mostly too high (57)."}, "notes": ["The constants are the independent ones, in Voigt's notation, with x along a and y in the plane of a and b.", "The first three moduli are a polycrystal's, as Hill's means of Reuss's and Voigt's bounds, and they give the sound speeds and the Debye temperature. The hydrostatic bulk modulus is a single crystal's, in the limit of zero pressure. The minimum conductivity is Cahill's estimate of what vibrations alone would carry in the same solid fully disordered, at high temperature, and isn't the crystal's.", "An elastically stable crystal can still have unstable vibrations.", "The remaining notes are on the crystal's structure and ground state.", "The gap in r²SCAN is typically 20 to 30% too narrow, by our tests."], "values": {"bulk_modulus_GPa": 106, "shear_modulus_GPa": 60.7, "young_modulus_GPa": 153, "poisson_ratio": 0.26, "elastically_stable": true, "elastic_constants_GPa": {"C11": 225, "C12": 63.5, "C13": 52.4, "C22": 201, "C23": 70.3, "C33": 167, "C44": 66.2, "C55": 54.8, "C66": 52.6, "C14": -10.1, "C15": -3.6, "C16": 7.5, "C24": -0.1, "C25": -0.5, "C26": -2.0, "C34": -4.6, "C35": -10.6, "C36": -2.2, "C45": -2.7, "C46": -3.1, "C56": -1.9}, "density_g_per_cm3": 2.97, "hydrostatic_bulk_modulus_GPa": 105, "bulk_modulus_bounds_GPa": [105, 107], "shear_modulus_bounds_GPa": [59.5, 61.8], "universal_anisotropy_index": 0.22, "bulk_over_shear_modulus": 1.75, "young_moduli_along_x_y_z_GPa": [196, 163, 136], "linear_compressibilities_along_x_y_z_per_TPa": [2.79, 2.67, 4.08], "longitudinal_sound_speed_km_per_s": 7.94, "transverse_sound_speed_km_per_s": 4.52, "mean_sound_speed_km_per_s": 5.03, "debye_temperature_K": 691, "minimum_lattice_thermal_conductivity_W_per_m_K": 2.0}, "structure": {"cell": {"a": 6.425, "b": 7.84, "c": 9.431, "alpha": 104.58, "beta": 108.54, "gamma": 101.08}, "sites": [["Mg", "1a", 0, 0, 0], ["Mg", "2i", 0.0534, 0.7108, 0.5142], ["Mg", "2i", 0.2762, 0.8088, 0.2848], ["Mg", "2i", 0.3839, 0.4574, 0.1097], ["H", "2i", 0.1775, 0.875, 0.8064], ["H", "2i", 0.3657, 0.4192, 0.5621], ["P", "2i", 0.0891, 0.5815, 0.8281], ["P", "2i", 0.2276, 0.1465, 0.777], ["P", "2i", 0.4104, 0.2328, 0.372], ["O", "2i", 0.0193, 0.1762, 0.6622], ["O", "2i", 0.059, 0.5456, 0.6536], ["O", "2i", 0.1094, 0.7866, 0.9048], ["O", "2i", 0.1236, 0.5398, 0.1641], ["O", "2i", 0.2006, 0.9321, 0.7211], ["O", "2i", 0.2211, 0.1879, 0.9438], ["O", "2i", 0.2621, 0.05, 0.2408], ["O", "2i", 0.2672, 0.2976, 0.4753], ["O", "2i", 0.3073, 0.5382, 0.9144], ["O", "2i", 0.379, 0.7886, 0.5079], ["O", "2i", 0.4525, 0.2431, 0.7705], ["O", "2i", 0.4744, 0.385, 0.3078]], "relaxed_in": "r²SCAN", "starting_structure": "a measured one from the Crystallography Open Database"}, "ground_state": {"method": "r²SCAN", "program": "dft", "energy_above_hull_meV_per_atom": 0, "magnetic_order": "none"}, "run_times": {"this_property": ["r²SCAN relaxation in a fixed cell for the elastic constants, 13 runs (41 atoms, 60 k-points): from 22 s (2 steps) to 50 s (6 steps) on 16 vCPUs (AMD EPYC), summing to 8.9 min."]}}